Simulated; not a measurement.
{"material": "Mo on InGaAs₂(001)", "family": "semiconductors under one contact", "design": {"semiconductor": "InGaAs2", "face": "(001)", "contact": "Mo"}, "name": "Mo on InGaAs₂(001)", "semiconductor": "InGaAs2", "semiconductor_face": "(001)", "contact": "Mo", "contact_structure": "bcc", "contact_space_group": "Im-3m", "spin": "none, so any magnetic order is left out", "terminating_element": null, "segregated_element": null, "method": "Periodic cells of alternating semiconductor and contact, each with two interfaces and its own orientation of the contact, which takes the strain. The learned potential PET-MAD chose each cell's endings and arrangement. Our DFT code then relaxed all but the semiconductor's middle in r²SCAN (PAW, 480 eV). A barrier joins r²SCAN's Fermi level to the bulk's HSE06 band edges through the electrostatic potential in that middle, with spin–orbit coupling in the valence edge. It and the interface energy are means of the cell's two interfaces. The interface energy is against the bulk semiconductor and the strained contact, whose strain energy is the learned potential's, at the chemical potentials given, which are in the middle of any range that is left free, and against the pure element for any added atoms. That with no reservoir has each cell at the potentials that favour it least, of those that the two crystals allow with the difference between the two mixed elements held as given. A relaxation has settled once its forces are under 0.12 eV/Å and the next step promises under 0.03 eV, or once they are under 0.35 eV/Å and two steps have gained under 0.03 eV.", "check_against_measurements": {"summary": "The calculated electron barriers were compared with 84 published values, for cleanly laid metals and a few silicides on 16 semiconductors, and their difference between two semiconductors under one contact was 0.42 eV off (root mean square), or 0.38 eV without two partly finished cases. Diamond, SiC, GaN and ZnO were then set aside, as their barriers had been 0.6 to 1.2 eV off in separate checks of changing the contact, and on the other eleven it was 0.30 eV off, against 0.58 eV for predicting none, with barriers that were 0.16 eV too low on average, and nearly 0.4 eV on ZnS, ZnTe and CdTe. The difference between two contacts on one III–V crystal was worse than predicting none, and so was that between two nitrides or other such compounds on Si or Ge. On Ge, counting a later comparison, six of the seven contacts that were calculated under 0.35 eV measure 0.49 to 0.60. The ordered alloys, InAs, GaSb, AlSb, AlP, BP, BAs, BeTe, CdSe, the polar faces of CdS, compound contacts on any of these but Si and Ge, hole barriers, interface energies and the effect of changing the face are unchecked.", "properties": {"electron barrier": {"bar": "missed, with an error in a change of 0.42 eV, against a bar of 0.40 and 1.50 for predicting no change, once two partly finished cases are counted", "least_change_taken_as_resolved": "0.45 eV"}}, "failed": {"a barrier's change between two contacts on one III–V crystal": "an error in a change of 0.22 eV, against a bar of 0.40 and 0.17 for predicting no change", "a barrier's change between two nitrides or other such compounds on Si or Ge": "an error in a change of 0.36 eV, against a bar of 0.40 and 0.26 for predicting no change"}}, "notes": ["arsenic's chemical potential is against its layers as r²SCAN relaxed them, which lie much further apart than in grey arsenic", "every interface is clean and at 0 K; the search lets the outer 3 to 4 Å of each crystal mix, which for a reactive metal can take up most or all of the contact, as that may be only 11 Å thick", "the search is short and can miss the lowest arrangement, and the barriers have no image lowering or band bending", "the k-mesh is shifted to leave out the zone's centre, so states at a band's very edge aren't sampled; a negative barrier means that the Fermi level lies in the band, and its size is rough", "VASP supplied the band edges' small steps from the k-mesh to the true extrema, and the spin–orbit shift", "the two mixed elements' chemical potentials differ as the energies of formation of InAs and GaAs do, or as nearly as the contact allows", "InGaAs₂ is an ordered crystal, which stands for the alloy with equal parts"], "caution": "Some of these results are doubtful; see the notes after them.", "electron_barrier_eV": 0.03, "hole_barrier_eV": 0.49, "hse06_band_gap_eV": 0.52, "interface_energy_J_per_m2": 1.26, "interface_energy_with_no_reservoir_J_per_m2": 1.4, "values_are": "means over the cells", "cells_without_a_result": 0, "barrier_standard_error_eV": 0.07, "barrier_standard_error_is": "from the 0.14 eV by which such a contact's cells usually scatter", "chemical_potentials_against_the_elements_eV": {"In": -0.36, "Ga": -0.49, "As": -0.36, "Mo": 0.0}, "cells": [{"contact_face": "(100)", "contact_strains_percent": [4.2, 4.2], "area_angstrom2": 86.3, "formula": "As43Ga17In20Mo72", "electron_barrier_eV": 0.04, "hole_barrier_eV": 0.48, "interface_energy_J_per_m2": 1.08, "depth_of_the_deepest_atom_whose_bonding_differs_from_the_bulks_angstrom": 4.1, "k_mesh": [4, 4, 1], "largest_force_eV_per_angstrom": 0.087, "relaxation_settled": true, "thickest_mixed_layer_angstrom": 0.0, "contact_atoms": 72, "contact_atoms_over_3.6_angstrom_from_the_semiconductors": 41, "structure_from_the_learned_potential": {"lattice_angstrom": [[4.154, 8.308, 0.0], [-8.308, 4.154, 0.0], [3.694, 0.503, 36.965]], "species": ["Mo", "Mo", "Mo", "Mo", "Mo", "Mo", "Mo", "Mo", "Mo", "Mo", "Mo", "Mo", "Mo", "Mo", "Mo", "Mo", "Mo", "Mo", "Mo", "Mo", "Mo", "Mo", "Mo", "Mo", "As", "As", "As", "As", "As", "As", "As", "In", "In", "In", "In", "In", "As", "As", "As", "As", "As", "Ga", "Ga", "Ga", "Ga", "Ga", "As", "As", "As", "As", "As", "In", "In", "In", "In", "In", "As", "As", "As", "As", "As", "Ga", "Ga", "Ga", "Ga", "Ga", "As", "As", "As", "As", "As", "In", "In", "In", "In", "In", "As", "As", "As", "As", "As", "Ga", "Ga", "Ga", "Ga", "Ga", "As", "As", "As", "As", "As", "In", "In", "In", "In", "In", "As", "Ga", "As", "As", "Ga", "As", "As", "As", "Mo", "Mo", "Mo", "Mo", "Mo", "Mo", "Mo", "Mo", "Mo", "Mo", "Mo", "Mo", "Mo", "Mo", "Mo", "Mo", "Mo", "Mo", "Mo", "Mo", "Mo", "Mo", "Mo", "Mo", "Mo", "Mo", "Mo", "Mo", "Mo", "Mo", "Mo", "Mo", "Mo", "Mo", "Mo", "Mo", "Mo", "Mo", "Mo", "Mo", "Mo", "Mo", "Mo", "Mo", "Mo", "Mo", "Mo", "Mo"], "cartesian_positions_angstrom": [[-6.75, 4.478, -16.75], [0.522, 3.416, -16.727], [2.618, 7.607, -16.742], [-3.619, 5.505, -16.694], [-4.665, 8.626, -16.686], [-0.502, 6.548, -16.712], [-2.571, 2.389, -16.696], [-1.541, 9.665, -16.705], [-5.723, 6.543, -15.209], [-3.629, 10.728, -15.214], [1.57, 5.511, -15.188], [-1.545, 4.452, -15.18], [-4.645, 3.43, -15.183], [-2.581, 7.577, -15.19], [0.552, 8.627, -15.226], [-0.52, 1.375, -15.136], [-6.698, 4.464, -13.749], [0.536, 3.499, -13.679], [2.593, 7.548, -13.7], [-3.606, 5.514, -13.617], [-4.622, 8.613, -13.591], [-0.523, 6.54, -13.663], [-2.56, 2.399, -13.534], [-1.546, 9.654, -13.62], [-3.627, 10.787, -12.469], [-5.774, 6.547, -12.457], [1.591, 5.49, -12.41], [0.529, 8.593, -12.503], [-1.504, 4.397, -12.328], [-4.652, 3.458, -12.449], [-2.579, 7.607, -12.365], [-2.049, 1.737, -10.552], [-2.054, 6.093, -10.163], [-2.073, 11.071, -10.009], [2.133, 7.016, -10.15], [-6.274, 5.594, -9.986], [-4.178, 10.37, -8.631], [-0.117, 2.107, -8.712], [-4.056, 2.052, -8.746], [0.056, 6.277, -8.674], [-4.136, 6.19, -8.612], [-4.09, 4.087, -7.275], [-4.15, 8.307, -7.272], [-0.038, 0.016, -7.275], [0.015, 4.164, -7.323], [-0.036, 8.345, -7.302], [-6.222, 4.155, -5.946], [2.074, 4.146, -5.936], [2.043, 8.313, -5.919], [-2.035, 4.151, -5.916], [-2.08, 8.316, -5.919], [-2.077, 10.385, -4.323], [-6.231, 6.231, -4.323], [2.077, 6.231, -4.323], [-2.077, 2.077, -4.323], [-2.077, 6.231, -4.323], [-4.154, 2.077, -2.726], [-4.154, 6.231, -2.726], [-4.154, 10.385, -2.726], [0.0, 2.077, -2.726], [0.0, 6.231, -2.726], [-4.154, 4.154, -1.363], [-4.154, 8.308, -1.363], [0.0, 0.0, -1.363], [0.0, 4.154, -1.363], [0.0, 8.308, -1.363], [-6.231, 4.154, 0.0], [2.077, 4.154, 0.0], [2.077, 8.308, 0.0], [-2.077, 4.154, 0.0], [-2.077, 8.308, 0.0], [-2.077, 10.385, 1.597], [-6.231, 6.231, 1.597], [2.077, 6.231, 1.597], [-2.077, 2.077, 1.597], [-2.077, 6.231, 1.597], [-4.154, 2.077, 3.195], [-4.154, 6.231, 3.195], [-4.154, 10.385, 3.195], [0.0, 2.077, 3.195], [0.0, 6.231, 3.195], [-4.154, 4.154, 4.557], [-4.154, 8.308, 4.557], [0.0, 0.0, 4.557], [0.0, 4.154, 4.557], [0.0, 8.308, 4.557], [-6.241, 4.141, 5.952], [2.064, 4.122, 5.933], [2.084, 8.311, 5.99], [-2.087, 4.098, 5.961], [-2.06, 8.324, 5.897], [-1.549, 6.222, 7.365], [1.3, 6.193, 7.357], [-1.544, 10.372, 7.452], [-6.538, 6.204, 7.533], [-2.327, 2.061, 7.67], [0.122, 0.858, 9.592], [-4.147, 2.856, 9.657], [-5.0, 6.004, 9.761], [2.168, 5.006, 9.756], [-2.065, 7.056, 9.775], [-3.02, 10.128, 9.776], [-0.962, 4.002, 9.797], [1.012, 8.07, 9.818], [-1.947, 1.837, 10.829], [1.11, 2.898, 10.91], [3.215, 7.106, 10.947], [-4.153, 8.126, 11.018], [-6.2, 3.975, 11.003], [-3.055, 4.904, 11.029], [-0.977, 9.096, 11.084], [0.135, 5.974, 11.11], [0.068, 0.827, 12.498], [-4.069, 2.903, 12.517], [-0.957, 3.911, 12.55], [-5.137, 6.012, 12.549], [-2.009, 7.036, 12.559], [1.12, 8.109, 12.56], [-3.037, 10.185, 12.558], [2.151, 4.997, 12.552], [-2.006, 1.861, 14.028], [1.113, 2.894, 14.043], [3.191, 7.054, 14.049], [-4.069, 8.085, 14.072], [-6.153, 3.932, 14.065], [-3.044, 4.973, 14.082], [-0.961, 9.131, 14.108], [0.064, 6.016, 14.109], [-4.08, 2.895, 15.598], [1.112, 8.089, 15.622], [0.075, 0.821, 15.593], [-3.04, 10.167, 15.62], [-2.002, 7.052, 15.618], [-0.965, 3.937, 15.62], [2.15, 4.973, 15.613], [-5.116, 6.011, 15.617], [-6.162, 3.935, 17.147], [-0.962, 9.128, 17.177], [-2.001, 1.856, 17.151], [3.188, 7.054, 17.156], [-4.083, 8.095, 17.158], [-3.039, 4.973, 17.154], [0.078, 6.013, 17.177], [1.109, 2.898, 17.156], [0.073, 0.82, 18.688], [-3.041, 10.168, 18.714], [-4.08, 2.899, 18.694], [1.113, 8.091, 18.709], [2.151, 4.973, 18.709], [-5.12, 6.012, 18.716], [-2.004, 7.05, 18.702], [-0.966, 3.934, 18.713]]}, "structure_relaxed_in_r2scan": {"lattice_angstrom": [[4.154, 8.308, 0.0], [-8.308, 4.154, 0.0], [3.726, 0.466, 36.851]], "species": ["Mo", "Mo", "Mo", "Mo", "Mo", "Mo", "Mo", "Mo", "Mo", "Mo", "Mo", "Mo", "Mo", "Mo", "Mo", "Mo", "Mo", "Mo", "Mo", "Mo", "Mo", "Mo", "Mo", "Mo", "As", "As", "As", "As", "As", "As", "As", "In", "In", "In", "In", "In", "As", "As", "As", "As", "As", "Ga", "Ga", "Ga", "Ga", "Ga", "As", "As", "As", "As", "As", "In", "In", "In", "In", "In", "As", "As", "As", "As", "As", "Ga", "Ga", "Ga", "Ga", "Ga", "As", "As", "As", "As", "As", "In", "In", "In", "In", "In", "As", "As", "As", "As", "As", "Ga", "Ga", "Ga", "Ga", "Ga", "As", "As", "As", "As", "As", "In", "In", "In", "In", "In", "As", "Ga", "As", "As", "Ga", "As", "As", "As", "Mo", "Mo", "Mo", "Mo", "Mo", "Mo", "Mo", "Mo", "Mo", "Mo", "Mo", "Mo", "Mo", "Mo", "Mo", "Mo", "Mo", "Mo", "Mo", "Mo", "Mo", "Mo", "Mo", "Mo", "Mo", "Mo", "Mo", "Mo", "Mo", "Mo", "Mo", "Mo", "Mo", "Mo", "Mo", "Mo", "Mo", "Mo", "Mo", "Mo", "Mo", "Mo", "Mo", "Mo", "Mo", "Mo", "Mo", "Mo"], "cartesian_positions_angstrom": [[-6.771, 4.486, -16.711], [0.503, 3.437, -16.693], [2.581, 7.609, -16.706], [-3.639, 5.505, -16.655], [-4.692, 8.647, -16.647], [-0.525, 6.562, -16.672], [-2.604, 2.4, -16.676], [-1.563, 9.682, -16.654], [-5.713, 6.558, -15.211], [-3.651, 10.72, -15.206], [1.546, 5.542, -15.172], [-1.583, 4.493, -15.173], [-4.656, 3.439, -15.17], [-2.599, 7.59, -15.171], [0.5, 8.631, -15.202], [-0.564, 1.373, -15.144], [-6.727, 4.467, -13.769], [0.51, 3.5, -13.727], [2.557, 7.568, -13.694], [-3.612, 5.53, -13.576], [-4.643, 8.629, -13.572], [-0.562, 6.549, -13.615], [-2.589, 2.386, -13.577], [-1.601, 9.692, -13.572], [-3.684, 10.825, -12.456], [-5.834, 6.547, -12.468], [1.548, 5.462, -12.382], [0.49, 8.612, -12.484], [-1.5, 4.376, -12.339], [-4.664, 3.468, -12.42], [-2.618, 7.656, -12.307], [-2.039, 1.803, -10.584], [-2.021, 6.084, -10.177], [-2.018, 10.946, -10.084], [2.184, 7.1, -10.199], [-6.241, 5.511, -9.988], [-4.158, 10.352, -8.653], [-0.087, 2.098, -8.718], [-4.016, 2.049, -8.709], [0.108, 6.271, -8.682], [-4.116, 6.188, -8.604], [-4.078, 4.09, -7.269], [-4.149, 8.302, -7.276], [-0.021, -0.004, -7.289], [0.037, 4.162, -7.337], [-0.027, 8.327, -7.298], [-6.213, 4.155, -5.941], [2.081, 4.145, -5.93], [2.058, 8.306, -5.919], [-2.018, 4.154, -5.915], [-2.078, 8.313, -5.917], [-2.077, 10.385, -4.323], [-6.231, 6.231, -4.323], [2.077, 6.231, -4.323], [-2.077, 2.077, -4.323], [-2.077, 6.231, -4.323], [-4.154, 2.077, -2.726], [-4.154, 6.231, -2.726], [-4.154, 10.385, -2.726], [0.0, 2.077, -2.726], [0.0, 6.231, -2.726], [-4.154, 4.154, -1.363], [-4.154, 8.308, -1.363], [0.0, 0.0, -1.363], [0.0, 4.154, -1.363], [0.0, 8.308, -1.363], [-6.231, 4.154, 0.0], [2.077, 4.154, 0.0], [2.077, 8.308, 0.0], [-2.077, 4.154, 0.0], [-2.077, 8.308, 0.0], [-2.077, 10.385, 1.597], [-6.231, 6.231, 1.597], [2.077, 6.231, 1.597], [-2.077, 2.077, 1.597], [-2.077, 6.231, 1.597], [-4.154, 2.077, 3.195], [-4.154, 6.231, 3.195], [-4.154, 10.385, 3.195], [0.0, 2.077, 3.195], [0.0, 6.231, 3.195], [-4.154, 4.154, 4.557], [-4.154, 8.308, 4.557], [0.0, 0.0, 4.557], [0.0, 4.154, 4.557], [0.0, 8.308, 4.557], [-6.253, 4.241, 5.959], [2.074, 4.167, 5.916], [2.087, 8.345, 5.974], [-2.084, 4.089, 5.965], [-2.061, 8.384, 5.887], [-1.571, 6.253, 7.342], [1.301, 6.241, 7.377], [-1.543, 10.466, 7.456], [-6.609, 6.327, 7.619], [-2.239, 2.045, 7.742], [0.089, 0.741, 9.607], [-4.134, 2.839, 9.634], [-4.966, 5.903, 9.742], [2.184, 4.919, 9.73], [-2.05, 7.031, 9.752], [-3.041, 10.046, 9.753], [-0.951, 3.941, 9.765], [1.004, 8.058, 9.813], [-1.963, 1.807, 10.856], [1.116, 2.824, 10.857], [3.186, 7.034, 10.953], [-4.158, 8.056, 11.045], [-6.226, 3.918, 10.993], [-3.014, 4.881, 11.08], [-0.982, 9.059, 11.109], [0.127, 5.925, 11.097], [0.065, 0.774, 12.49], [-4.071, 2.853, 12.518], [-0.945, 3.863, 12.525], [-5.136, 5.948, 12.525], [-1.996, 6.989, 12.565], [1.129, 8.046, 12.556], [-3.054, 10.139, 12.549], [2.143, 4.935, 12.534], [-2.005, 1.818, 14.002], [1.11, 2.854, 14.0], [3.185, 7.015, 14.03], [-4.071, 8.053, 14.041], [-6.153, 3.887, 14.027], [-3.038, 4.932, 14.06], [-0.959, 9.094, 14.071], [0.071, 5.976, 14.079], [-4.075, 2.861, 15.558], [1.116, 8.059, 15.572], [0.075, 0.785, 15.546], [-3.037, 10.138, 15.568], [-2.0, 7.022, 15.577], [-0.962, 3.904, 15.562], [2.153, 4.943, 15.563], [-5.114, 5.981, 15.563], [-6.153, 3.911, 17.086], [-0.958, 9.098, 17.128], [-1.997, 1.83, 17.105], [3.197, 7.022, 17.106], [-4.077, 8.06, 17.102], [-3.04, 4.948, 17.1], [0.08, 5.986, 17.135], [1.121, 2.868, 17.084], [0.08, 0.798, 18.626], [-3.038, 10.143, 18.647], [-4.074, 2.875, 18.628], [1.12, 8.068, 18.645], [2.157, 4.948, 18.643], [-5.125, 5.992, 18.634], [-2.002, 7.02, 18.636], [-0.957, 3.902, 18.648]]}}, {"contact_face": "(100)", "contact_strains_percent": [-1.7, -1.7], "area_angstrom2": 86.3, "formula": "As42Ga17In20Mo72", "electron_barrier_eV": 0.08, "hole_barrier_eV": 0.44, "interface_energy_J_per_m2": 1.24, "depth_of_the_deepest_atom_whose_bonding_differs_from_the_bulks_angstrom": 4.4, "k_mesh": [4, 4, 1], "largest_force_eV_per_angstrom": 0.116, "relaxation_settled": true, "thickest_mixed_layer_angstrom": 0.0, "contact_atoms": 72, "contact_atoms_over_3.6_angstrom_from_the_semiconductors": 40, "structure_from_the_learned_potential": {"lattice_angstrom": [[4.154, 8.308, 0.0], [-8.308, 4.154, 0.0], [2.561, -0.196, 35.647]], "species": ["Mo", "Mo", "Mo", "Mo", "Mo", "Mo", "Mo", "Mo", "Mo", "Mo", "Mo", "Mo", "Mo", "Mo", "Mo", "Mo", "Mo", "Mo", "Mo", "Mo", "Mo", "Mo", "Mo", "Mo", "Mo", "Mo", "Mo", "As", "As", "As", "As", "As", "As", "In", "In", "In", "In", "In", "As", "As", "As", "As", "As", "Ga", "Ga", "Ga", "Ga", "Ga", "As", "As", "As", "As", "As", "In", "In", "In", "In", "In", "As", "As", "As", "As", "As", "Ga", "Ga", "Ga", "Ga", "Ga", "As", "As", "As", "As", "As", "In", "In", "In", "In", "In", "As", "As", "As", "As", "As", "Ga", "Ga", "Ga", "Ga", "Ga", "As", "As", "As", "As", "As", "In", "In", "In", "In", "In", "Ga", "Ga", "As", "As", "As", "As", "As", "As", "Mo", "Mo", "Mo", "Mo", "Mo", "Mo", "Mo", "Mo", "Mo", "Mo", "Mo", "Mo", "Mo", "Mo", "Mo", "Mo", "Mo", "Mo", "Mo", "Mo", "Mo", "Mo", "Mo", "Mo", "Mo", "Mo", "Mo", "Mo", "Mo", "Mo", "Mo", "Mo", "Mo", "Mo", "Mo", "Mo", "Mo", "Mo", "Mo", "Mo", "Mo", "Mo", "Mo", "Mo", "Mo"], "cartesian_positions_angstrom": [[-4.89, 9.232, -16.36], [-0.737, 10.626, -16.354], [0.65, 6.465, -16.349], [-2.121, 7.848, -16.356], [-3.504, 12.013, -16.344], [-3.506, 5.083, -16.34], [-0.738, 3.697, -16.35], [2.034, 9.242, -16.329], [-6.273, 6.465, -16.284], [-0.049, 8.55, -14.778], [2.72, 7.164, -14.764], [-5.568, 4.399, -14.732], [-4.192, 7.141, -14.735], [1.335, 4.382, -14.727], [-1.431, 5.782, -14.727], [-0.039, 1.634, -14.712], [-2.825, 3.014, -14.713], [-2.801, 9.928, -14.717], [-4.922, 9.22, -13.219], [0.647, 6.469, -13.224], [-0.773, 10.607, -13.215], [-2.096, 7.858, -13.213], [-3.525, 5.075, -13.166], [-7.629, 3.723, -13.17], [1.988, 9.242, -13.155], [-0.744, 3.721, -13.138], [-6.26, 6.48, -12.933], [2.779, 7.159, -11.881], [-0.085, 8.538, -11.831], [-4.075, 7.242, -11.847], [1.309, 4.433, -11.708], [-0.131, 1.618, -11.871], [-5.529, 4.315, -11.709], [-2.769, 2.92, -11.003], [-1.506, 5.76, -11.047], [-2.252, 10.135, -10.577], [2.031, 6.052, -9.543], [-6.192, 6.263, -9.709], [-0.284, 2.066, -8.749], [-4.257, 2.192, -8.843], [-3.818, 6.255, -8.709], [-0.335, 6.222, -8.628], [-3.957, 10.31, -8.516], [-4.161, 4.2, -7.344], [-4.073, 8.187, -7.2], [0.035, 0.09, -7.275], [-0.079, 4.071, -7.273], [0.003, 8.425, -7.393], [-6.207, 4.166, -5.924], [2.068, 4.156, -5.948], [2.065, 8.296, -5.975], [-2.126, 4.136, -5.903], [-1.996, 8.323, -5.894], [-2.077, 10.385, -4.323], [-6.231, 6.231, -4.323], [2.077, 6.231, -4.323], [-2.077, 2.077, -4.323], [-2.077, 6.231, -4.323], [-4.154, 2.077, -2.726], [-4.154, 6.231, -2.726], [-4.154, 10.385, -2.726], [0.0, 2.077, -2.726], [0.0, 6.231, -2.726], [-4.154, 4.154, -1.363], [-4.154, 8.308, -1.363], [0.0, 0.0, -1.363], [0.0, 4.154, -1.363], [0.0, 8.308, -1.363], [-6.231, 4.154, 0.0], [2.077, 4.154, 0.0], [2.077, 8.308, 0.0], [-2.077, 4.154, 0.0], [-2.077, 8.308, 0.0], [-2.077, 10.385, 1.597], [-6.231, 6.231, 1.597], [2.077, 6.231, 1.597], [-2.077, 2.077, 1.597], [-2.077, 6.231, 1.597], [-4.154, 2.077, 3.195], [-4.154, 6.231, 3.195], [-4.154, 10.385, 3.195], [0.0, 2.077, 3.195], [0.0, 6.231, 3.195], [-4.154, 4.154, 4.557], [-4.154, 8.308, 4.557], [0.0, 0.0, 4.557], [0.0, 4.154, 4.557], [0.0, 8.308, 4.557], [-6.232, 4.179, 6.014], [2.068, 4.214, 5.973], [2.069, 8.304, 5.936], [-2.094, 4.114, 5.908], [-2.047, 8.273, 5.93], [-2.351, 6.148, 7.484], [-1.467, 2.057, 7.404], [-6.964, 6.322, 7.429], [1.917, 6.308, 7.62], [-2.162, 10.365, 7.557], [-3.732, 6.393, 9.736], [-2.412, 9.019, 9.869], [0.43, 7.644, 9.828], [-4.931, 10.528, 9.876], [-6.46, 7.44, 9.893], [-0.997, 4.925, 9.861], [-2.207, 2.05, 9.952], [-5.215, 3.535, 9.966], [1.185, 5.529, 11.099], [-0.204, 9.755, 11.271], [-3.02, 4.162, 11.257], [-1.57, 6.961, 11.356], [-4.473, 8.387, 11.358], [2.482, 8.29, 11.368], [-0.231, 2.837, 11.392], [-5.751, 5.571, 11.432], [-3.023, 11.15, 11.459], [-0.926, 4.877, 12.884], [0.449, 7.64, 12.896], [-2.328, 9.052, 12.894], [-3.709, 6.26, 12.894], [-7.86, 4.886, 12.907], [-2.334, 2.117, 12.918], [-5.086, 3.491, 12.948], [-6.475, 7.66, 12.942], [-5.11, 10.416, 12.956], [1.132, 5.577, 14.471], [-0.248, 9.731, 14.49], [-3.013, 4.192, 14.486], [-1.638, 6.962, 14.519], [-4.401, 8.344, 14.513], [2.519, 8.347, 14.53], [-0.249, 2.81, 14.539], [-5.782, 5.576, 14.543], [-3.014, 11.111, 14.552], [-3.703, 6.27, 16.1], [-0.944, 4.888, 16.082], [-6.48, 7.651, 16.099], [-5.092, 3.502, 16.104], [-2.324, 2.116, 16.089], [-7.865, 4.886, 16.102], [-2.324, 9.032, 16.086], [0.437, 7.652, 16.082], [-5.094, 10.423, 16.105], [-5.787, 5.581, 17.74], [-3.019, 4.194, 17.726], [-0.248, 2.812, 17.736], [-3.015, 11.115, 17.732], [-0.253, 9.731, 17.725], [2.517, 8.348, 17.716], [-4.403, 8.344, 17.735], [-1.633, 6.962, 17.73], [1.133, 5.574, 17.715]]}, "structure_relaxed_in_r2scan": {"lattice_angstrom": [[4.154, 8.308, 0.0], [-8.308, 4.154, 0.0], [2.603, -0.162, 35.625]], "species": ["Mo", "Mo", "Mo", "Mo", "Mo", "Mo", "Mo", "Mo", "Mo", "Mo", "Mo", "Mo", "Mo", "Mo", "Mo", "Mo", "Mo", "Mo", "Mo", "Mo", "Mo", "Mo", "Mo", "Mo", "Mo", "Mo", "Mo", "As", "As", "As", "As", "As", "As", "In", "In", "In", "In", "In", "As", "As", "As", "As", "As", "Ga", "Ga", "Ga", "Ga", "Ga", "As", "As", "As", "As", "As", "In", "In", "In", "In", "In", "As", "As", "As", "As", "As", "Ga", "Ga", "Ga", "Ga", "Ga", "As", "As", "As", "As", "As", "In", "In", "In", "In", "In", "As", "As", "As", "As", "As", "Ga", "Ga", "Ga", "Ga", "Ga", "As", "As", "As", "As", "As", "In", "In", "In", "In", "In", "Ga", "Ga", "As", "As", "As", "As", "As", "As", "Mo", "Mo", "Mo", "Mo", "Mo", "Mo", "Mo", "Mo", "Mo", "Mo", "Mo", "Mo", "Mo", "Mo", "Mo", "Mo", "Mo", "Mo", "Mo", "Mo", "Mo", "Mo", "Mo", "Mo", "Mo", "Mo", "Mo", "Mo", "Mo", "Mo", "Mo", "Mo", "Mo", "Mo", "Mo", "Mo", "Mo", "Mo", "Mo", "Mo", "Mo", "Mo", "Mo", "Mo", "Mo"], "cartesian_positions_angstrom": [[-4.89, 9.213, -16.337], [-0.739, 10.607, -16.345], [0.636, 6.448, -16.34], [-2.124, 7.828, -16.36], [-3.512, 11.994, -16.318], [-3.515, 5.071, -16.321], [-0.748, 3.679, -16.323], [2.02, 9.222, -16.319], [-6.276, 6.446, -16.286], [-0.054, 8.525, -14.745], [2.712, 7.144, -14.73], [-5.577, 4.38, -14.696], [-4.202, 7.125, -14.709], [1.327, 4.359, -14.701], [-1.437, 5.766, -14.72], [-0.049, 1.607, -14.665], [-2.83, 2.986, -14.699], [-2.809, 9.911, -14.737], [-4.928, 9.208, -13.246], [0.63, 6.481, -13.23], [-0.76, 10.56, -13.218], [-2.073, 7.86, -13.249], [-3.552, 5.082, -13.191], [-7.632, 3.693, -13.176], [1.946, 9.185, -13.181], [-0.736, 3.691, -13.174], [-6.269, 6.47, -12.93], [2.817, 7.117, -11.846], [-0.08, 8.494, -11.657], [-4.064, 7.276, -11.817], [1.287, 4.432, -11.698], [-0.161, 1.582, -11.81], [-5.524, 4.314, -11.706], [-2.782, 2.946, -11.05], [-1.518, 5.725, -11.086], [-2.233, 10.209, -10.565], [2.042, 6.035, -9.518], [-6.192, 6.316, -9.777], [-0.281, 2.084, -8.73], [-4.212, 2.21, -8.841], [-3.833, 6.245, -8.678], [-0.349, 6.218, -8.649], [-3.929, 10.316, -8.503], [-4.172, 4.201, -7.33], [-4.077, 8.185, -7.198], [0.038, 0.104, -7.28], [-0.074, 4.084, -7.267], [0.006, 8.426, -7.404], [-6.213, 4.164, -5.914], [2.069, 4.161, -5.94], [2.067, 8.295, -5.97], [-2.128, 4.141, -5.895], [-1.995, 8.323, -5.895], [-2.077, 10.385, -4.323], [-6.231, 6.231, -4.323], [2.077, 6.231, -4.323], [-2.077, 2.077, -4.323], [-2.077, 6.231, -4.323], [-4.154, 2.077, -2.726], [-4.154, 6.231, -2.726], [-4.154, 10.385, -2.726], [0.0, 2.077, -2.726], [0.0, 6.231, -2.726], [-4.154, 4.154, -1.363], [-4.154, 8.308, -1.363], [0.0, 0.0, -1.363], [0.0, 4.154, -1.363], [0.0, 8.308, -1.363], [-6.231, 4.154, 0.0], [2.077, 4.154, 0.0], [2.077, 8.308, 0.0], [-2.077, 4.154, 0.0], [-2.077, 8.308, 0.0], [-2.077, 10.385, 1.597], [-6.231, 6.231, 1.597], [2.077, 6.231, 1.597], [-2.077, 2.077, 1.597], [-2.077, 6.231, 1.597], [-4.154, 2.077, 3.195], [-4.154, 6.231, 3.195], [-4.154, 10.385, 3.195], [0.0, 2.077, 3.195], [0.0, 6.231, 3.195], [-4.154, 4.154, 4.557], [-4.154, 8.308, 4.557], [0.0, 0.0, 4.557], [0.0, 4.154, 4.557], [0.0, 8.308, 4.557], [-6.236, 4.156, 5.996], [2.073, 4.193, 5.947], [2.058, 8.255, 5.945], [-2.102, 4.138, 5.909], [-2.064, 8.263, 5.887], [-2.604, 6.19, 7.459], [-1.493, 2.053, 7.383], [-6.96, 6.295, 7.437], [1.85, 6.225, 7.681], [-2.153, 10.324, 7.551], [-3.698, 6.395, 9.83], [-2.388, 9.045, 9.863], [0.455, 7.717, 9.847], [-4.864, 10.567, 9.893], [-6.415, 7.45, 9.921], [-0.99, 4.954, 9.865], [-2.141, 2.059, 9.975], [-5.2, 3.557, 9.96], [1.226, 5.551, 11.098], [-0.157, 9.821, 11.38], [-2.981, 4.174, 11.358], [-1.533, 6.998, 11.396], [-4.436, 8.42, 11.445], [2.545, 8.32, 11.413], [-0.19, 2.848, 11.452], [-5.734, 5.57, 11.499], [-2.979, 11.193, 11.541], [-0.89, 4.913, 12.881], [0.486, 7.678, 12.891], [-2.283, 9.079, 12.929], [-3.667, 6.291, 12.917], [-7.819, 4.913, 12.987], [-2.285, 2.143, 12.958], [-5.044, 3.522, 12.972], [-6.444, 7.69, 12.95], [-5.068, 10.442, 12.965], [1.178, 5.6, 14.499], [-0.211, 9.755, 14.537], [-2.977, 4.218, 14.541], [-1.592, 6.984, 14.523], [-4.366, 8.364, 14.553], [2.553, 8.366, 14.553], [-0.209, 2.832, 14.56], [-5.745, 5.604, 14.59], [-2.974, 11.131, 14.594], [-3.665, 6.289, 16.116], [-0.905, 4.907, 16.087], [-6.448, 7.68, 16.107], [-5.05, 3.515, 16.126], [-2.291, 2.136, 16.099], [-7.834, 4.907, 16.128], [-2.285, 9.049, 16.102], [0.472, 7.668, 16.085], [-5.068, 10.437, 16.11], [-5.744, 5.593, 17.77], [-2.986, 4.216, 17.741], [-0.208, 2.828, 17.752], [-2.982, 11.134, 17.758], [-0.221, 9.754, 17.726], [2.557, 8.364, 17.729], [-4.367, 8.359, 17.752], [-1.609, 6.982, 17.736], [1.169, 5.587, 17.725]]}}, {"contact_face": "(110)", "contact_strains_percent": [4.2, -1.7], "area_angstrom2": 86.3, "formula": "As41Ga19In21Mo68", "electron_barrier_eV": 0.02, "hole_barrier_eV": 0.5, "interface_energy_J_per_m2": 1.29, "rough_electron_barriers_at_the_semiconductors_upper_and_lower_faces_from_the_field_in_its_middle_eV": [-0.07, 0.11], "depth_of_the_deepest_atom_whose_bonding_differs_from_the_bulks_angstrom": 4.4, "k_mesh": [4, 4, 1], "largest_force_eV_per_angstrom": 0.091, "relaxation_settled": true, "thickest_mixed_layer_angstrom": 0.3, "contact_atoms": 68, "contact_atoms_over_3.6_angstrom_from_the_semiconductors": 35, "structure_from_the_learned_potential": {"lattice_angstrom": [[4.154, 8.308, 0.0], [-8.308, 4.154, 0.0], [-1.629, 3.612, 36.085]], "species": ["Mo", "Mo", "Mo", "Mo", "Mo", "Mo", "Mo", "Mo", "Mo", "Mo", "Mo", "Mo", "As", "Mo", "Mo", "Mo", "Mo", "Mo", "Mo", "Mo", "Mo", "As", "Mo", "As", "As", "As", "As", "In", "In", "In", "In", "In", "As", "As", "As", "As", "As", "Ga", "Ga", "Ga", "Ga", "Ga", "As", "As", "As", "As", "As", "In", "In", "In", "In", "In", "As", "As", "As", "As", "As", "Ga", "Ga", "Ga", "Ga", "Ga", "As", "As", "As", "As", "As", "In", "In", "In", "In", "In", "As", "As", "As", "As", "As", "Ga", "Ga", "Ga", "Ga", "Ga", "As", "As", "As", "As", "As", "In", "In", "In", "In", "In", "In", "Ga", "Ga", "As", "As", "Ga", "As", "As", "As", "Mo", "Mo", "Mo", "Mo", "Mo", "Mo", "Mo", "Mo", "Ga", "Mo", "Mo", "Mo", "Mo", "Mo", "Mo", "Mo", "Mo", "Mo", "Mo", "Mo", "Mo", "Mo", "Mo", "Mo", "Mo", "Mo", "Mo", "Mo", "Mo", "Mo", "Mo", "Mo", "Mo", "Mo", "Mo", "Mo", "Mo", "Mo", "Mo", "Mo", "Mo", "Mo", "Mo", "Mo", "Mo", "Mo", "Mo", "Mo"], "cartesian_positions_angstrom": [[0.758, 9.34, -15.469], [-1.956, 10.711, -15.432], [-1.656, 7.925, -15.272], [-1.334, 5.155, -15.321], [-3.728, 3.817, -15.322], [-4.102, 6.521, -15.277], [1.099, 6.471, -15.305], [-0.994, 2.272, -15.309], [-4.461, 9.271, -15.27], [1.4, 3.662, -15.269], [-6.577, 5.046, -15.248], [3.478, 7.819, -15.242], [-0.507, 10.154, -13.308], [-0.02, 4.237, -13.197], [-2.344, 3.062, -13.192], [1.61, 8.644, -13.197], [0.3, 1.423, -13.188], [2.449, 5.793, -13.127], [-5.611, 7.034, -13.12], [-2.624, 5.955, -13.076], [-2.969, 10.874, -13.095], [-0.194, 6.788, -13.042], [-5.097, 4.458, -12.989], [-3.461, 8.372, -12.968], [3.466, 7.767, -11.759], [1.504, 4.16, -11.246], [-3.293, 4.296, -11.211], [-2.009, 1.898, -10.502], [-2.046, 10.615, -10.414], [-6.055, 5.787, -10.434], [-2.139, 6.595, -10.318], [2.198, 6.296, -9.84], [0.054, 1.977, -8.822], [0.043, 10.336, -8.77], [-0.097, 6.318, -8.651], [-4.158, 6.3, -8.617], [-3.939, 10.361, -8.5], [-4.104, 4.142, -7.354], [-4.188, 8.284, -7.181], [0.016, 0.033, -7.26], [-0.024, 4.093, -7.395], [-0.04, 8.368, -7.266], [-6.185, 4.164, -5.938], [2.008, 4.16, -5.929], [2.067, 8.316, -5.929], [-2.058, 4.134, -5.958], [-2.084, 8.304, -5.881], [-2.077, 10.385, -4.323], [-6.231, 6.231, -4.323], [2.077, 6.231, -4.323], [-2.077, 2.077, -4.323], [-2.077, 6.231, -4.323], [-4.154, 2.077, -2.726], [-4.154, 6.231, -2.726], [-4.154, 10.385, -2.726], [0.0, 2.077, -2.726], [0.0, 6.231, -2.726], [-4.154, 4.154, -1.363], [-4.154, 8.308, -1.363], [0.0, 0.0, -1.363], [0.0, 4.154, -1.363], [0.0, 8.308, -1.363], [-6.231, 4.154, 0.0], [2.077, 4.154, 0.0], [2.077, 8.308, 0.0], [-2.077, 4.154, 0.0], [-2.077, 8.308, 0.0], [-2.077, 10.385, 1.597], [-6.231, 6.231, 1.597], [2.077, 6.231, 1.597], [-2.077, 2.077, 1.597], [-2.077, 6.231, 1.597], [-4.154, 2.077, 3.195], [-4.154, 6.231, 3.195], [-4.154, 10.385, 3.195], [0.0, 2.077, 3.195], [0.0, 6.231, 3.195], [-4.154, 4.154, 4.557], [-4.154, 8.308, 4.557], [0.0, 0.0, 4.557], [0.0, 4.154, 4.557], [0.0, 8.308, 4.557], [-6.241, 4.196, 5.868], [2.055, 4.162, 5.907], [2.1, 8.361, 6.051], [-2.06, 4.145, 5.985], [-2.076, 8.27, 5.936], [-2.796, 6.23, 7.475], [-2.198, 10.414, 7.387], [-5.7, 6.26, 7.379], [-1.938, 2.146, 7.764], [2.318, 6.191, 7.517], [-4.079, 9.55, 9.522], [-3.45, 4.585, 9.81], [-6.209, 5.608, 9.823], [-0.517, 3.285, 9.888], [1.003, 5.985, 9.912], [-1.483, 11.102, 9.866], [-2.086, 7.263, 9.95], [3.841, 8.418, 9.93], [0.771, 9.627, 10.008], [-0.169, 7.414, 11.682], [0.469, 1.841, 11.845], [-2.245, 3.181, 11.843], [-2.913, 8.763, 11.944], [2.6, 6.007, 11.916], [-2.681, 5.945, 12.011], [-5.039, 4.586, 11.974], [2.258, 8.721, 11.924], [-5.35, 7.388, 11.895], [0.217, 4.598, 11.947], [-0.529, 10.139, 12.096], [-3.279, 11.482, 11.929], [-1.206, 5.298, 14.061], [-0.875, 2.513, 14.062], [-1.568, 8.036, 14.114], [1.216, 6.668, 14.068], [-6.406, 5.304, 14.096], [0.856, 9.41, 14.141], [-3.645, 3.894, 14.146], [1.545, 3.903, 14.117], [-3.982, 6.666, 14.144], [-4.331, 9.422, 14.119], [3.644, 8.062, 14.096], [-1.909, 10.818, 14.178], [-2.604, 5.966, 16.332], [-0.528, 10.114, 16.345], [-2.945, 8.747, 16.335], [-5.372, 7.375, 16.338], [-5.023, 4.588, 16.333], [-3.302, 11.514, 16.339], [2.591, 5.993, 16.329], [0.166, 4.582, 16.314], [0.502, 1.816, 16.336], [2.244, 8.734, 16.346], [-0.185, 7.339, 16.343], [-2.251, 3.202, 16.31], [-3.967, 6.692, 18.531], [-1.932, 10.823, 18.588], [-4.333, 9.455, 18.581], [1.555, 3.934, 18.534], [-6.409, 5.305, 18.491], [3.634, 8.038, 18.607], [1.2, 6.644, 18.57], [-1.228, 5.246, 18.601], [-0.89, 2.503, 18.554], [0.855, 9.409, 18.584], [-1.573, 8.034, 18.559], [-3.634, 3.864, 18.545]]}, "structure_relaxed_in_r2scan": {"lattice_angstrom": [[4.154, 8.308, 0.0], [-8.308, 4.154, 0.0], [-1.633, 3.629, 36.039]], "species": ["Mo", "Mo", "Mo", "Mo", "Mo", "Mo", "Mo", "Mo", "Mo", "Mo", "Mo", "Mo", "As", "Mo", "Mo", "Mo", "Mo", "Mo", "Mo", "Mo", "Mo", "As", "Mo", "As", "As", "As", "As", "In", "In", "In", "In", "In", "As", "As", "As", "As", "As", "Ga", "Ga", "Ga", "Ga", "Ga", "As", "As", "As", "As", "As", "In", "In", "In", "In", "In", "As", "As", "As", "As", "As", "Ga", "Ga", "Ga", "Ga", "Ga", "As", "As", "As", "As", "As", "In", "In", "In", "In", "In", "As", "As", "As", "As", "As", "Ga", "Ga", "Ga", "Ga", "Ga", "As", "As", "As", "As", "As", "In", "In", "In", "In", "In", "In", "Ga", "Ga", "As", "As", "Ga", "As", "As", "As", "Mo", "Mo", "Mo", "Mo", "Mo", "Mo", "Mo", "Mo", "Ga", "Mo", "Mo", "Mo", "Mo", "Mo", "Mo", "Mo", "Mo", "Mo", "Mo", "Mo", "Mo", "Mo", "Mo", "Mo", "Mo", "Mo", "Mo", "Mo", "Mo", "Mo", "Mo", "Mo", "Mo", "Mo", "Mo", "Mo", "Mo", "Mo", "Mo", "Mo", "Mo", "Mo", "Mo", "Mo", "Mo", "Mo", "Mo", "Mo"], "cartesian_positions_angstrom": [[0.765, 9.329, -15.444], [-2.007, 10.722, -15.442], [-1.705, 7.894, -15.24], [-1.365, 5.157, -15.312], [-3.76, 3.792, -15.304], [-4.138, 6.517, -15.279], [1.068, 6.461, -15.299], [-1.014, 2.286, -15.324], [-4.511, 9.261, -15.284], [1.38, 3.689, -15.296], [-6.588, 5.051, -15.281], [3.482, 7.849, -15.209], [-0.548, 10.167, -13.309], [-0.035, 4.258, -13.211], [-2.316, 3.043, -13.187], [1.535, 8.634, -13.143], [0.267, 1.423, -13.222], [2.427, 5.848, -13.14], [-5.627, 7.053, -13.159], [-2.669, 5.948, -13.095], [-2.988, 10.866, -13.063], [-0.246, 6.798, -13.007], [-5.161, 4.488, -12.986], [-3.47, 8.383, -12.982], [3.456, 7.794, -11.755], [1.505, 4.191, -11.256], [-3.304, 4.31, -11.221], [-2.038, 1.877, -10.5], [-2.077, 10.595, -10.417], [-6.076, 5.821, -10.434], [-2.144, 6.639, -10.321], [2.214, 6.3, -9.838], [0.042, 1.98, -8.813], [0.018, 10.328, -8.756], [-0.093, 6.304, -8.648], [-4.173, 6.289, -8.609], [-3.937, 10.359, -8.461], [-4.111, 4.136, -7.353], [-4.197, 8.276, -7.174], [0.016, 0.039, -7.249], [-0.016, 4.09, -7.397], [-0.04, 8.351, -7.264], [-6.188, 4.163, -5.927], [2.005, 4.159, -5.918], [2.064, 8.316, -5.922], [-2.056, 4.136, -5.958], [-2.089, 8.303, -5.881], [-2.077, 10.385, -4.323], [-6.231, 6.231, -4.323], [2.077, 6.231, -4.323], [-2.077, 2.077, -4.323], [-2.077, 6.231, -4.323], [-4.154, 2.077, -2.726], [-4.154, 6.231, -2.726], [-4.154, 10.385, -2.726], [0.0, 2.077, -2.726], [0.0, 6.231, -2.726], [-4.154, 4.154, -1.363], [-4.154, 8.308, -1.363], [0.0, 0.0, -1.363], [0.0, 4.154, -1.363], [0.0, 8.308, -1.363], [-6.231, 4.154, 0.0], [2.077, 4.154, 0.0], [2.077, 8.308, 0.0], [-2.077, 4.154, 0.0], [-2.077, 8.308, 0.0], [-2.077, 10.385, 1.597], [-6.231, 6.231, 1.597], [2.077, 6.231, 1.597], [-2.077, 2.077, 1.597], [-2.077, 6.231, 1.597], [-4.154, 2.077, 3.195], [-4.154, 6.231, 3.195], [-4.154, 10.385, 3.195], [0.0, 2.077, 3.195], [0.0, 6.231, 3.195], [-4.154, 4.154, 4.557], [-4.154, 8.308, 4.557], [0.0, 0.0, 4.557], [0.0, 4.154, 4.557], [0.0, 8.308, 4.557], [-6.236, 4.19, 5.856], [2.058, 4.137, 5.889], [2.1, 8.354, 5.996], [-2.061, 4.157, 5.991], [-2.076, 8.262, 5.942], [-2.834, 6.222, 7.502], [-2.134, 10.418, 7.418], [-5.748, 6.243, 7.432], [-1.901, 2.114, 7.722], [2.35, 6.193, 7.471], [-4.151, 9.601, 9.574], [-3.497, 4.656, 9.828], [-6.327, 5.655, 9.867], [-0.469, 3.299, 9.909], [0.962, 6.031, 9.92], [-1.571, 11.147, 9.888], [-2.074, 7.342, 9.968], [3.759, 8.432, 9.951], [0.805, 9.697, 10.003], [-0.25, 7.34, 11.777], [0.423, 1.854, 11.922], [-2.262, 3.23, 11.876], [-2.953, 8.777, 11.972], [2.536, 6.02, 11.95], [-2.706, 5.959, 12.03], [-5.1, 4.584, 11.98], [2.195, 8.753, 11.941], [-5.388, 7.395, 11.966], [0.164, 4.642, 11.999], [-0.55, 10.148, 12.076], [-3.336, 11.508, 11.949], [-1.245, 5.312, 14.099], [-0.942, 2.514, 14.097], [-1.596, 8.072, 14.133], [1.178, 6.702, 14.11], [-6.443, 5.328, 14.106], [0.812, 9.422, 14.156], [-3.69, 3.893, 14.144], [1.507, 3.913, 14.153], [-4.02, 6.671, 14.172], [-4.377, 9.428, 14.116], [3.598, 8.064, 14.14], [-1.954, 10.825, 14.173], [-2.641, 5.981, 16.33], [-0.562, 10.138, 16.33], [-2.984, 8.766, 16.334], [-5.409, 7.39, 16.352], [-5.068, 4.597, 16.318], [-3.332, 11.531, 16.328], [2.556, 6.001, 16.329], [0.12, 4.596, 16.311], [0.471, 1.831, 16.335], [2.205, 8.75, 16.322], [-0.226, 7.356, 16.346], [-2.293, 3.216, 16.313], [-4.01, 6.706, 18.518], [-1.966, 10.857, 18.557], [-4.37, 9.458, 18.548], [1.524, 3.951, 18.524], [-6.438, 5.327, 18.468], [3.597, 8.059, 18.57], [1.167, 6.659, 18.529], [-1.267, 5.263, 18.576], [-0.927, 2.518, 18.507], [0.811, 9.432, 18.541], [-1.603, 8.052, 18.525], [-3.674, 3.889, 18.498]]}}, {"contact_face": "(110)", "contact_strains_percent": [2.1, -3.7], "area_angstrom2": 103.5, "formula": "As54Ga24In24Mo92", "electron_barrier_eV": -0.02, "hole_barrier_eV": 0.54, "interface_energy_J_per_m2": 1.42, "k_mesh": [4, 2, 1], "largest_force_eV_per_angstrom": 0.08, "relaxation_settled": true, "thickest_mixed_layer_angstrom": 2.0, "contact_atoms": 92, "contact_atoms_over_3.6_angstrom_from_the_semiconductors": 56, "structure_from_the_learned_potential": {"lattice_angstrom": [[-8.308, 0.0, 0.0], [-4.154, -12.462, 0.0], [-1.366, 2.568, 38.301]], "species": ["Mo", "Mo", "Mo", "Mo", "Mo", "Mo", "Mo", "Mo", "Mo", "Mo", "Mo", "Mo", "Mo", "Mo", "Mo", "Mo", "Mo", "Mo", "Mo", "Mo", "Mo", "Mo", "Mo", "Mo", "Mo", "Mo", "As", "Mo", "Mo", "Mo", "As", "As", "As", "As", "As", "Mo", "In", "In", "In", "In", "In", "As", "As", "As", "As", "As", "As", "In", "Ga", "Ga", "Ga", "Ga", "Ga", "Ga", "As", "As", "As", "As", "As", "As", "In", "In", "In", "In", "In", "In", "As", "As", "As", "As", "As", "As", "Ga", "Ga", "Ga", "Ga", "Ga", "Ga", "As", "As", "As", "As", "As", "As", "In", "In", "In", "In", "In", "In", "As", "As", "As", "As", "As", "As", "Ga", "Ga", "Ga", "Ga", "Ga", "Ga", "As", "As", "As", "As", "As", "As", "In", "In", "In", "In", "In", "In", "As", "As", "As", "As", "As", "As", "Ga", "Ga", "Ga", "Ga", "Ga", "Ga", "As", "Mo", "As", "As", "Mo", "As", "As", "As", "Mo", "Mo", "Mo", "Mo", "Mo", "Mo", "Mo", "Mo", "Mo", "Mo", "Mo", "Mo", "Mo", "Mo", "Mo", "Mo", "Mo", "Mo", "Mo", "Mo", "Mo", "Mo", "Mo", "Mo", "Mo", "Mo", "Mo", "Mo", "Mo", "Mo", "Mo", "Mo", "Mo", "Mo", "Mo", "Mo", "Mo", "Mo", "Mo", "Mo", "Mo", "Mo", "Mo", "Mo", "Mo", "Mo", "Mo", "Mo", "Mo", "Mo", "Mo", "Mo", "Mo", "Mo", "Mo", "Mo", "Mo", "Mo", "Mo", "Mo"], "cartesian_positions_angstrom": [[-6.629, -7.71, -15.571], [-5.319, -3.534, -15.578], [-4.4, -6.048, -15.572], [-7.476, -5.181, -15.568], [-9.684, -6.847, -15.567], [-6.1, -1.028, -15.539], [-8.819, -9.372, -15.548], [-3.542, -8.528, -15.544], [-2.233, -4.376, -15.543], [-11.086, -11.027, -15.524], [-0.85, -0.239, -15.51], [-3.038, -1.862, -15.501], [-8.334, -2.694, -15.5], [-8.011, -11.851, -15.476], [-5.802, -10.228, -15.447], [-3.825, -3.932, -13.407], [-8.138, -7.311, -13.385], [-5.948, -5.618, -13.382], [-5.061, -8.14, -13.353], [-9.572, -11.371, -13.315], [-4.65, -1.498, -13.334], [-10.277, -8.942, -13.306], [-4.287, -10.636, -13.318], [-6.781, -3.023, -13.296], [-1.621, -2.33, -13.287], [-2.874, -6.429, -13.298], [-7.701, -0.634, -13.273], [-7.289, -9.791, -13.266], [-8.939, -4.808, -13.207], [-6.454, -12.306, -13.101], [-6.656, -7.928, -11.383], [-3.456, -8.277, -11.344], [-2.464, -4.283, -11.34], [-4.234, 0.022, -11.332], [-7.006, -4.584, -11.302], [-4.5, -5.998, -11.291], [-9.331, -6.729, -10.923], [-6.114, -10.621, -10.561], [-5.939, -2.173, -10.518], [-10.216, -10.473, -10.504], [-1.899, -1.709, -10.434], [-4.064, -10.477, -8.827], [-8.111, -1.947, -8.822], [-3.896, -6.188, -8.614], [-8.204, -10.344, -8.744], [-3.991, -2.088, -8.715], [-8.842, -6.276, -8.382], [-6.401, -6.234, -9.083], [-8.366, -8.457, -7.19], [-8.352, -3.936, -7.321], [-4.141, -8.397, -7.372], [-4.102, -4.083, -7.267], [-4.141, 0.019, -7.364], [0.055, 0.01, -7.307], [-10.449, -8.35, -5.892], [-2.058, -4.117, -5.895], [-6.219, -8.32, -5.95], [-6.241, -4.144, -5.97], [-6.188, 0.007, -5.938], [-2.057, 0.002, -5.966], [-10.385, -10.385, -4.323], [-2.077, -6.231, -4.323], [-6.231, -10.385, -4.323], [-6.231, -6.231, -4.323], [-6.231, -2.077, -4.323], [-2.077, -2.077, -4.323], [-8.308, -10.385, -2.726], [-8.308, -6.231, -2.726], [-4.154, -10.385, -2.726], [-4.154, -6.231, -2.726], [-4.154, -2.077, -2.726], [-8.308, -2.077, -2.726], [-8.308, -8.308, -1.363], [-8.308, -4.154, -1.363], [-4.154, -8.308, -1.363], [-4.154, -4.154, -1.363], [-4.154, 0.0, -1.363], [0.0, 0.0, -1.363], [-10.385, -8.308, 0.0], [-2.077, -4.154, 0.0], [-6.231, -8.308, 0.0], [-6.231, -4.154, 0.0], [-6.231, 0.0, 0.0], [-2.077, 0.0, 0.0], [-10.385, -10.385, 1.597], [-2.077, -6.231, 1.597], [-6.231, -10.385, 1.597], [-6.231, -6.231, 1.597], [-6.231, -2.077, 1.597], [-2.077, -2.077, 1.597], [-8.308, -10.385, 3.195], [-8.308, -6.231, 3.195], [-4.154, -10.385, 3.195], [-4.154, -6.231, 3.195], [-4.154, -2.077, 3.195], [-8.308, -2.077, 3.195], [-8.308, -8.308, 4.557], [-8.308, -4.154, 4.557], [-4.154, -8.308, 4.557], [-4.154, -4.154, 4.557], [-4.154, 0.0, 4.557], [0.0, 0.0, 4.557], [-10.398, -8.303, 5.894], [-2.07, -4.146, 5.96], [-6.218, -8.295, 5.887], [-6.232, -4.186, 5.96], [-6.22, -0.015, 5.939], [-2.093, -0.046, 5.949], [-6.29, -10.373, 7.447], [-10.44, -10.367, 7.495], [-6.232, -2.093, 7.538], [-6.035, -6.288, 7.556], [-2.13, -6.258, 7.52], [-2.083, -2.095, 7.616], [-8.254, -6.471, 9.012], [-8.344, -10.024, 9.048], [-4.244, -10.582, 9.054], [-8.278, -2.026, 9.216], [-4.206, -2.073, 9.253], [-4.059, -6.0, 9.249], [-4.008, -8.31, 9.859], [-8.607, -12.228, 9.958], [-8.086, -4.3, 9.969], [-8.434, -6.988, 11.495], [-8.342, -1.108, 11.589], [-4.36, -3.012, 11.612], [-6.188, -4.806, 11.643], [-4.598, -10.744, 11.66], [-5.85, -8.422, 11.656], [-10.483, -11.971, 11.672], [-8.055, -9.734, 11.676], [-10.535, -8.529, 11.69], [-6.81, -12.081, 11.75], [-9.725, -4.272, 11.834], [-7.978, -5.146, 13.628], [-10.276, -6.755, 13.688], [-5.0, -5.962, 13.682], [-4.099, -8.468, 13.706], [-8.619, -11.739, 13.744], [-8.839, -2.625, 13.775], [-6.334, -10.146, 13.763], [-6.606, -1.014, 13.796], [-7.194, -7.66, 13.778], [-3.568, -1.763, 13.803], [-5.814, -3.422, 13.807], [-2.842, -4.269, 13.817], [-1.312, -0.18, 13.837], [-11.588, -10.947, 13.843], [-9.38, -9.278, 13.866], [-3.439, -6.388, 15.952], [-6.472, -5.556, 15.959], [-5.65, -8.033, 15.968], [-8.706, -7.173, 15.973], [-9.546, -4.718, 15.977], [-5.07, -1.378, 15.992], [-7.34, -3.084, 15.986], [-2.054, -2.226, 16.011], [-7.013, -12.176, 16.026], [-4.296, -3.893, 16.011], [-10.921, -8.842, 16.022], [-4.808, -10.52, 16.031], [-8.117, -0.566, 16.044], [-10.057, -11.367, 16.047], [-7.849, -9.702, 16.04], [-6.339, -10.103, 18.275], [-8.562, -11.77, 18.276], [-6.628, -0.977, 18.267], [-4.962, -5.97, 18.242], [-7.169, -7.617, 18.26], [-9.383, -9.27, 18.268], [-11.607, -10.935, 18.277], [-1.368, -0.146, 18.273], [-3.58, -1.804, 18.259], [-5.797, -3.472, 18.247], [-8.007, -5.141, 18.251], [-10.218, -6.784, 18.248], [-4.121, -8.444, 18.262], [-8.846, -2.644, 18.259], [-2.747, -4.304, 18.251], [-7.867, -9.692, 20.533], [-10.086, -11.345, 20.533], [-8.147, -0.551, 20.505], [-6.484, -5.559, 20.5], [-8.701, -7.215, 20.519], [-10.911, -8.863, 20.518], [-4.833, -10.527, 20.518], [-7.043, -12.187, 20.52], [-5.096, -1.383, 20.509], [-7.319, -3.057, 20.488], [-9.536, -4.718, 20.505], [-3.438, -6.386, 20.517], [-5.659, -8.039, 20.532], [-2.045, -2.208, 20.518], [-4.265, -3.883, 20.494]]}, "structure_relaxed_in_r2scan": {"lattice_angstrom": [[-8.308, 0.0, 0.0], [-4.154, -12.462, 0.0], [-1.346, 2.565, 38.308]], "species": ["Mo", "Mo", "Mo", "Mo", "Mo", "Mo", "Mo", "Mo", "Mo", "Mo", "Mo", "Mo", "Mo", "Mo", "Mo", "Mo", "Mo", "Mo", "Mo", "Mo", "Mo", "Mo", "Mo", "Mo", "Mo", "Mo", "As", "Mo", "Mo", "Mo", "As", "As", "As", "As", "As", "Mo", "In", "In", "In", "In", "In", "As", "As", "As", "As", "As", "As", "In", "Ga", "Ga", "Ga", "Ga", "Ga", "Ga", "As", "As", "As", "As", "As", "As", "In", "In", "In", "In", "In", "In", "As", "As", "As", "As", "As", "As", "Ga", "Ga", "Ga", "Ga", "Ga", "Ga", "As", "As", "As", "As", "As", "As", "In", "In", "In", "In", "In", "In", "As", "As", "As", "As", "As", "As", "Ga", "Ga", "Ga", "Ga", "Ga", "Ga", "As", "As", "As", "As", "As", "As", "In", "In", "In", "In", "In", "In", "As", "As", "As", "As", "As", "As", "Ga", "Ga", "Ga", "Ga", "Ga", "Ga", "As", "Mo", "As", "As", "Mo", "As", "As", "As", "Mo", "Mo", "Mo", "Mo", "Mo", "Mo", "Mo", "Mo", "Mo", "Mo", "Mo", "Mo", "Mo", "Mo", "Mo", "Mo", "Mo", "Mo", "Mo", "Mo", "Mo", "Mo", "Mo", "Mo", "Mo", "Mo", "Mo", "Mo", "Mo", "Mo", "Mo", "Mo", "Mo", "Mo", "Mo", "Mo", "Mo", "Mo", "Mo", "Mo", "Mo", "Mo", "Mo", "Mo", "Mo", "Mo", "Mo", "Mo", "Mo", "Mo", "Mo", "Mo", "Mo", "Mo", "Mo", "Mo", "Mo", "Mo", "Mo", "Mo"], "cartesian_positions_angstrom": [[-6.637, -7.706, -15.58], [-5.323, -3.55, -15.6], [-4.424, -6.05, -15.571], [-7.5, -5.203, -15.576], [-9.701, -6.851, -15.572], [-6.094, -1.023, -15.554], [-8.824, -9.368, -15.552], [-3.552, -8.525, -15.545], [-2.252, -4.377, -15.544], [-11.089, -11.02, -15.518], [-0.865, -0.224, -15.516], [-3.049, -1.854, -15.494], [-8.344, -2.699, -15.497], [-8.024, -11.86, -15.492], [-5.807, -10.205, -15.456], [-3.829, -3.929, -13.414], [-8.134, -7.333, -13.39], [-5.98, -5.602, -13.412], [-5.095, -8.097, -13.342], [-9.56, -11.382, -13.332], [-4.681, -1.516, -13.34], [-10.331, -8.946, -13.301], [-4.318, -10.621, -13.343], [-6.797, -3.055, -13.37], [-1.66, -2.326, -13.292], [-2.888, -6.426, -13.292], [-7.701, -0.63, -13.285], [-7.307, -9.789, -13.286], [-8.982, -4.795, -13.265], [-6.475, -12.291, -13.075], [-6.698, -7.965, -11.352], [-3.487, -8.243, -11.313], [-2.458, -4.245, -11.331], [-4.302, -0.028, -11.322], [-7.043, -4.58, -11.321], [-4.496, -5.94, -11.295], [-9.364, -6.675, -10.942], [-6.064, -10.662, -10.581], [-5.9, -2.23, -10.532], [-10.173, -10.411, -10.528], [-1.882, -1.644, -10.434], [-4.028, -10.46, -8.823], [-8.096, -1.957, -8.825], [-3.867, -6.174, -8.609], [-8.162, -10.373, -8.745], [-3.97, -2.092, -8.691], [-8.84, -6.28, -8.388], [-6.387, -6.286, -9.084], [-8.358, -8.465, -7.203], [-8.362, -3.949, -7.333], [-4.135, -8.383, -7.384], [-4.096, -4.09, -7.252], [-4.142, 0.012, -7.355], [0.06, 0.014, -7.32], [-10.444, -8.346, -5.89], [-2.051, -4.125, -5.879], [-6.21, -8.319, -5.944], [-6.247, -4.142, -5.962], [-6.191, 0.006, -5.929], [-2.05, 0.001, -5.959], [-10.385, -10.385, -4.323], [-2.077, -6.231, -4.323], [-6.231, -10.385, -4.323], [-6.231, -6.231, -4.323], [-6.231, -2.077, -4.323], [-2.077, -2.077, -4.323], [-8.308, -10.385, -2.726], [-8.308, -6.231, -2.726], [-4.154, -10.385, -2.726], [-4.154, -6.231, -2.726], [-4.154, -2.077, -2.726], [-8.308, -2.077, -2.726], [-8.308, -8.308, -1.363], [-8.308, -4.154, -1.363], [-4.154, -8.308, -1.363], [-4.154, -4.154, -1.363], [-4.154, 0.0, -1.363], [0.0, 0.0, -1.363], [-10.385, -8.308, 0.0], [-2.077, -4.154, 0.0], [-6.231, -8.308, 0.0], [-6.231, -4.154, 0.0], [-6.231, 0.0, 0.0], [-2.077, 0.0, 0.0], [-10.385, -10.385, 1.597], [-2.077, -6.231, 1.597], [-6.231, -10.385, 1.597], [-6.231, -6.231, 1.597], [-6.231, -2.077, 1.597], [-2.077, -2.077, 1.597], [-8.308, -10.385, 3.195], [-8.308, -6.231, 3.195], [-4.154, -10.385, 3.195], [-4.154, -6.231, 3.195], [-4.154, -2.077, 3.195], [-8.308, -2.077, 3.195], [-8.308, -8.308, 4.557], [-8.308, -4.154, 4.557], [-4.154, -8.308, 4.557], [-4.154, -4.154, 4.557], [-4.154, 0.0, 4.557], [0.0, 0.0, 4.557], [-10.398, -8.312, 5.894], [-2.071, -4.148, 5.956], [-6.22, -8.291, 5.879], [-6.234, -4.195, 5.949], [-6.219, 0.001, 5.928], [-2.094, -0.047, 5.932], [-6.284, -10.376, 7.436], [-10.437, -10.369, 7.52], [-6.236, -2.09, 7.511], [-6.028, -6.292, 7.565], [-2.122, -6.262, 7.526], [-2.094, -2.09, 7.618], [-8.244, -6.428, 9.03], [-8.32, -9.991, 9.036], [-4.258, -10.625, 9.052], [-8.275, -1.955, 9.192], [-4.23, -2.054, 9.245], [-4.054, -6.037, 9.259], [-4.0, -8.354, 9.864], [-8.636, -12.199, 9.941], [-8.06, -4.224, 9.95], [-8.458, -6.938, 11.501], [-8.312, -1.155, 11.596], [-4.384, -2.946, 11.605], [-6.196, -4.777, 11.675], [-4.667, -10.744, 11.672], [-5.848, -8.407, 11.692], [-10.525, -11.935, 11.683], [-8.022, -9.789, 11.692], [-10.485, -8.492, 11.676], [-6.85, -12.142, 11.755], [-9.701, -4.295, 11.833], [-7.99, -5.153, 13.672], [-10.256, -6.762, 13.728], [-5.006, -5.969, 13.741], [-4.103, -8.456, 13.733], [-8.605, -11.734, 13.773], [-8.822, -2.618, 13.766], [-6.339, -10.144, 13.749], [-6.609, -1.003, 13.83], [-7.217, -7.663, 13.795], [-3.555, -1.74, 13.776], [-5.81, -3.421, 13.833], [-2.816, -4.258, 13.822], [-1.299, -0.18, 13.853], [-11.584, -10.955, 13.876], [-9.397, -9.252, 13.882], [-3.445, -6.372, 15.974], [-6.476, -5.557, 15.973], [-5.661, -8.047, 16.001], [-8.72, -7.179, 15.99], [-9.55, -4.698, 15.995], [-5.073, -1.366, 16.009], [-7.336, -3.093, 15.999], [-2.054, -2.212, 16.023], [-7.001, -12.169, 16.034], [-4.303, -3.878, 16.018], [-10.93, -8.845, 16.041], [-4.812, -10.52, 16.051], [-8.105, -0.562, 16.051], [-10.058, -11.345, 16.067], [-7.855, -9.7, 16.054], [-6.338, -10.106, 18.284], [-8.552, -11.764, 18.281], [-6.618, -0.975, 18.266], [-4.964, -5.963, 18.256], [-7.166, -7.62, 18.261], [-9.38, -9.267, 18.277], [-11.599, -10.94, 18.283], [-1.358, -0.14, 18.278], [-3.575, -1.804, 18.264], [-5.79, -3.464, 18.24], [-8.011, -5.136, 18.251], [-10.22, -6.777, 18.254], [-4.121, -8.437, 18.271], [-8.84, -2.638, 18.261], [-2.748, -4.299, 18.251], [-7.856, -9.692, 20.55], [-10.076, -11.346, 20.533], [-8.146, -0.557, 20.514], [-6.479, -5.55, 20.513], [-8.698, -7.214, 20.535], [-10.901, -8.862, 20.522], [-4.824, -10.529, 20.53], [-7.036, -12.19, 20.531], [-5.089, -1.381, 20.521], [-7.322, -3.06, 20.495], [-9.531, -4.718, 20.512], [-3.428, -6.384, 20.526], [-5.654, -8.034, 20.54], [-2.041, -2.209, 20.522], [-4.263, -3.887, 20.514]]}}], "notes_on_the_results": {"notes": ["in cells 1, 2 and 4 the two interfaces together are rich in the semiconductor's anions, as the search could choose among a face's endings and add atoms; a real contact with fewer to draw on could have another barrier", "at electron barriers under 0.17 eV the Fermi level is inside r²SCAN's own conduction band, whose electrons may hold the barrier up", "in 1 of its 4 cells the two crystals have mixed, so the interface isn't abrupt: the barrier there is that of the mixed layer found, and not of the contact's own crystal and face, and the interface energy includes the heat of that reaction, as far as this thin cell and short search let it go", "the search could add or remove atoms at the chemical potentials given, as if from a reservoir, and the interface energy includes what that gained; had the two crystals been their only source, with pure elements left over or the alloy's proportions shifted, the same cells would give 1.40 J/m², or less if those elements reacted in turn", "along (001) this ordered alloy is a stack of pure planes, and the search tried only three of each face's four endings, so which parent compound's layer meets the contact, and a surplus of up to a plane, may come from that limit or from only a slight preference", "the calculated gap is 0.2 to 0.4 eV narrower than the measured one"]}, "run_times": ["structure search with the learned potential PET-MAD, 8 runs (86 to 194 atoms): 275 to 607 s each on 16 vCPUs (AMD EPYC, Intel Xeon).", "r²SCAN relaxation in our DFT code, 3 runs (149 to 152 atoms): 217 to 492 s each on 16 vCPUs (AMD EPYC).", "r²SCAN single point in our DFT code (152 atoms): 745 s on 60 vCPUs (AMD EPYC).", "r²SCAN single point in our DFT code, 3 runs (149 to 194 atoms): 147 to 223 s each on 60 vCPUs (AMD EPYC, Intel Xeon).", "r²SCAN relaxation in our DFT code (194 atoms): 213 s on 60 vCPUs (Intel Xeon)."]}